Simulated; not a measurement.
{"formula": "SnTe", "space_group": "Fm-3m", "property": "relaxed structure and ground state", "method": {"name": "PBE+D3", "program": "dft", "in_general": "The crystal is relaxed with density functional theory in a plane-wave PAW code, using PBE+D3, with spin. That is PBE, a GGA functional, with the D3(BJ) correction for dispersion forces. DFT starts from a learned potential's guess (PET-MAD or PET-OMat) where that lies near the starting structure, and from the starting structure too where the guess goes far. A few collinear magnetic orders are tried wherever a moment survives, and the relaxation keeps the starting symmetry unless such an order lowers it. All this is at 0 K, for perfectly ordered crystals, without zero-point energy, spin–orbit coupling or a Hubbard U."}, "values": {"volume_Å3_per_atom": 31.34, "density_g_per_cm3": 6.52, "formation_energy_eV_per_atom": -0.29, "band_gap_eV": 0.0, "magnetic_order": "none"}, "structure": {"cell": {"a": 6.306}, "sites": [["Sn", "4a", 0, 0, 0], ["Te", "4b", 0.5, 0.5, 0.5]], "relaxed_in": "PBE+D3", "starting_structure": "a measured one from the Crystallography Open Database", "before_relaxation": {"space_group": "Fm-3m", "cell": {"a": 6.32}, "sites": [["Sn", "4a", 0, 0, 0], ["Te", "4b", 0.5, 0.5, 0.5]]}}, "measured": ["Measured at an unlisted temperature: a = 6.320 Å (Russian Journal of Inorganic Chemistry 31, 729, 1986; COD 4031692). The relaxed volume is 0.7% smaller."], "notes_on_the_results": {"notes": ["Relaxed SnTe: space group Fm-3m, 2 atoms in the primitive cell, 31.34 Å³ per atom, 6.52 g/cm³", "Neighbours: Sn has 6 Te at 3.15 Å [SnTe₆ octahedron]. Te has 6 Sn at 3.15 Å.", "Formation energy: −0.290 eV per atom, from white Sn (space group I4_1/amd; PBE+D3 puts this form 49 meV per atom lower than grey Sn) and trigonal Te (space group P3_121).", "Magnetism: no moments survive from a start with parallel spins.", "Band gap (PBE+D3): none, or under 0.05 eV, as the valence and conduction bands touch or nearly do. They are at most 0.01 eV apart, and the search goes no further. The density of states at the Fermi level, averaged over about 0.1 eV, is under 0.02 per eV per atom."]}, "run_times": {"this_calculation": ["PBE+D3 single point, 2 runs (2 atoms): 2 s (9×9×9 k-mesh) and 4 s (5×5×5 k-mesh, spin-polarised) on 4 vCPUs (Intel Xeon).", "PBE+D3 relaxation (2 atoms, 7×7×7 k-mesh, 5 steps): 3 s on 4 vCPUs (Intel Xeon).", "PBE+D3 single point with band energies, 6 runs (2 atoms, 7×7×7 k-mesh): from 1 s (bands at 23 k-points) to 4 s (bands at 379 k-points) on 4 vCPUs (Intel Xeon), summing to 11 s.", "s-dftd3, D3 dispersion energies at several volumes (2 atoms): 1 s on 4 vCPUs (AMD EPYC).", "Together these used 84 vCPU-seconds."]}}